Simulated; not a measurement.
{"formula": "Sc3MnFe8", "space_group": "R3m", "property": "band gap", "method": {"name": "HSE06, without phonons or spin–orbit coupling", "program": "dft", "known_error": "In our tests HSE06 closed several narrow gaps, of up to 0.3 eV, and an optical one of 0.75 eV. A zero can also be false where the real crystal has a lower symmetry."}, "notes": ["The remaining notes are on the crystal's structure and ground state.", "r²SCAN puts the magnetic metals Cr, Fe and Co too low in energy beside many of their compounds, so one that has been made can seem unstable, most of all where that element is among its competing phases.", "r²SCAN can give a metal moments that are too large, or that the real one lacks, and can choose the wrong order."], "structure": {"cell": {"a": 4.944, "c": 24.25}, "sites": [["Sc", "3a", 0, 0, 0], ["Sc", "3a", 0, 0, 0.1272], ["Sc", "3a", 0, 0, 0.5056], ["Mn", "3a", 0, 0, 0.6284], ["Fe", "3a", 0, 0, 0.3149], ["Fe", "3a", 0, 0, 0.8151], ["Fe", "9b", 0.1675, 0.8325, 0.3974], ["Fe", "9b", 0.1663, 0.8337, 0.8992]], "relaxed_in": "r²SCAN", "starting_structure": "a calculated one from the Alexandria database"}, "values": {"band_gap_eV": 0.0}, "ground_state": {"method": "r²SCAN", "program": "dft", "energy_above_hull_meV_per_atom": 37, "band_gap_eV": 0.0, "magnetic_order": "ferrimagnetic"}, "notes_on_the_results": {"notes": ["Neither spin has a gap at the Fermi level in HSE06."]}, "run_times": {"this_property": ["HSE06 single point with band energies (12 atoms, 108 k-points, bands at 8 k-points, spin-polarised): 4.9 min on 16 vCPUs (Intel Xeon).", "HSE06 single point (12 atoms, 108 k-points, spin-polarised): 1.9 min on 16 vCPUs (Intel Xeon).", "Together these used 1.8 vCPU-hours."]}}